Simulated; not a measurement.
{"material": "amorphous SiO₂/largely crystalline HfO₂ with an oxide layer of 75% V and 25% La", "family": "dipole layers between amorphous silica and largely crystalline hafnia", "design": {"dopant": "La", "codopant": "V", "share": 75}, "added_cations_1e14_per_cm2": {"La": 1.81, "V": 5.44}, "method": "Learned potentials made this structure. NEP89 quenched the two films, and PET-MAD relaxed them, and then, with every mass set to 25 u, melted the middle of the stack at 5000 K, held it at 3200 K for 4.5 ps, cooled it to 1400 K in 9 ps and then to 100 K, and relaxed it. r²SCAN at 500 eV (PAW, Γ point, dipole correction) then relaxed it for up to 12 steps, towards 0.12 eV/Å. Atoms tagged 0 stayed where the potentials put them, and those tagged 2 moved as one body. The undoped stacks' and crystalline oxides' values were calculated beforehand in the DFT code, with the same PAW files. A threshold shift is the vacuum step of a blank, which is the same stack with a layer of HfO₂, less this stack's.", "check_against_measurements": "This method missed its check: for six elements, differences between mean shifts were 0.32 V off, where 0.25 was allowed and predicting no change gives 0.44. That supports a large change's direction, and not its size. The other quantities are unchecked. No measured shift was compared for V.", "limits": "There is no silicon channel, gate metal or fixed charge, and the layer was put at the interface by hand. The potentials have no explicit long-range electrostatics. PET-MAD's energies favour large dipoles more than r²SCAN's do, so it probably exaggerates differences between layers. The slab's free faces can set its gap. The melt's height is fixed by an assumed volume for each oxide, which the added thickness mostly repeats.", "note": "This is one small glass. Its step scatters from glass to glass by 0.6 to 1.2 V, depending on the layer, so only the mean of many is a prediction. A state's shares are as the DFT code divides it among the atoms, and another division would give other shares.", "zero_of_the_shifts": "The blank only adds HfO₂ to HfO₂, which should shift nothing, yet its vacuum step lies 0.26 ± 0.05 V from that of the stack with no layer, for an unknown cause. So the zero of these shifts is unsure by about that much, and those from the blank were mostly more negative than the measured ones.", "threshold_shift_of_all_cells_V": {"mean": -0.343, "standard_error": 0.073, "cells": 127, "mean_from_the_stack_with_no_layer": -0.077}, "r2SCAN": {"vacuum_step_hafnia_less_silica_eV": -2.845, "slab_gap_eV": 1.771, "highest_filled_state_shares": {"Si": 0.03, "O": 0.97, "Hf": 0.0, "V": 0.0, "La": 0.0}, "lowest_empty_state_shares": {"Si": 0.0, "O": 0.26, "Hf": 0.03, "V": 0.71, "La": 0.0}, "threshold_shift_V": 0.823, "largest_force_left_eV_per_angstrom": 0.088, "dopants": {"La": {"effective_coordination_number": 6.04, "oxygen_bond_angstrom": 2.427, "share_of_its_oxygens_on_Si": 0.0, "share_of_its_oxygens_on_Hf": 0.79}, "V": {"effective_coordination_number": 3.65, "oxygen_bond_angstrom": 1.717, "share_of_its_oxygens_on_Si": 0.23, "share_of_its_oxygens_on_Hf": 0.55}}, "Si_O_Si_bridges": 44, "oxygens_on_one_Si": 8, "O_O_bonds": 0}, "structure_from_the_learned_potentials": {"cell_angstrom": [10.5, 10.5, 30.0], "elements": "Si O Si O Si O Si Si O O O Si O Si O O O Si O O O O Si O Si O O O O Si O O O O O O Si Si Si Si Si O O O O O Si O O O O O O O O O Si O O O Si Si O O O Si O Si O O Si Si O O Hf Hf O O Hf O Hf O O O O Hf Hf O Hf O Hf O O Hf O O O O O Hf O Hf O O O O Hf O O O O Hf O O Hf O O Hf Hf O O Hf O Hf Hf O Hf O O O Hf O O O Hf O O O O O O Hf Hf O O V O O O O V O O O O La O O V V O O V O V O O O O La", "tags": "01010000111111011111110110011001001011101000011110000010000101001101001012122112212112211222111221112121111122121111221112221212122122122212122211111111111111111111111111", "positions_angstrom": [[3.743, 9.258, 7.298], [3.129, 4.431, 10.082], [0.996, 9.025, 6.457], [4.0, 2.055, 10.995], [5.669, 6.847, 7.464], [3.729, 0.395, 7.512], [1.188, 6.043, 6.137], [9.689, 3.949, 5.906], [8.953, 9.026, 12.464], [1.471, 8.811, 12.631], [4.953, 5.162, 12.182], [8.688, 1.292, 9.36], [1.286, 7.578, 10.27], [1.617, 3.764, 10.358], [6.398, 7.084, 8.889], [8.012, 6.856, 13.613], [4.03, 2.936, 13.371], [8.546, 6.608, 15.133], [0.3, 4.581, 9.952], [8.683, 0.056, 10.393], [6.312, 6.63, 18.946], [1.729, 3.162, 11.877], [3.985, 4.706, 6.258], [8.371, 0.97, 13.041], [3.035, 2.236, 12.305], [5.349, 4.508, 5.333], [6.988, 3.467, 7.166], [8.619, 2.619, 10.302], [2.578, 0.748, 12.734], [10.188, 5.199, 8.571], [9.614, 4.097, 7.533], [0.146, 0.53, 11.94], [8.946, 6.193, 8.856], [3.477, 3.138, 6.497], [2.289, 6.315, 12.443], [4.702, 2.614, 8.579], [5.367, 3.821, 13.011], [8.753, 7.452, 12.319], [3.6, 2.89, 9.684], [4.295, 1.884, 7.194], [7.744, 3.636, 11.229], [2.595, 9.152, 6.149], [4.532, 5.652, 7.509], [8.241, 4.316, 5.2], [0.747, 9.041, 8.067], [2.009, 2.507, 9.329], [1.206, 7.364, 11.889], [7.856, 7.21, 11.019], [10.238, 6.79, 12.23], [8.18, 1.117, 6.162], [0.695, 7.567, 5.79], [9.844, 1.242, 8.172], [0.072, 10.287, 5.968], [0.232, 5.026, 5.32], [1.916, 10.081, 10.355], [2.716, 5.594, 5.733], [6.854, 4.629, 6.015], [5.634, 1.477, 6.382], [7.288, 1.22, 8.573], [6.453, 3.067, 12.052], [9.772, 1.103, 6.52], [9.115, 0.036, 11.964], [5.046, 8.304, 6.961], [3.22, 8.6, 8.691], [7.216, 4.809, 10.231], [7.571, 6.311, 9.73], [6.85, 6.189, 6.525], [1.758, 8.826, 9.346], [0.929, 5.877, 7.748], [10.278, 2.436, 5.722], [1.557, 10.287, 11.928], [7.044, 1.832, 7.077], [9.251, 8.928, 20.736], [3.008, 3.079, 22.787], [4.989, 8.134, 19.047], [1.759, 6.571, 24.373], [5.863, 4.826, 24.797], [8.402, 0.523, 19.04], [0.551, 9.04, 15.812], [0.613, 4.822, 24.8], [1.76, 3.073, 24.373], [1.795, 10.46, 16.55], [8.258, 3.073, 22.787], [6.441, 9.304, 19.801], [8.066, 2.697, 14.87], [9.671, 8.321, 23.269], [7.01, 3.074, 24.374], [9.949, 6.606, 19.252], [5.557, 0.725, 19.515], [0.615, 8.322, 24.794], [4.422, 8.325, 23.269], [5.537, 10.075, 22.984], [4.068, 4.725, 21.139], [5.397, 4.758, 19.279], [1.234, 5.096, 17.806], [0.615, 1.324, 24.796], [8.257, 6.576, 22.787], [3.775, 1.34, 20.942], [5.867, 0.882, 17.675], [2.677, 6.563, 20.735], [3.056, 4.827, 24.745], [0.208, 8.524, 19.284], [0.285, 6.57, 22.984], [1.98, 7.479, 15.833], [9.477, 1.376, 21.168], [1.525, 4.909, 20.722], [7.817, 3.142, 20.716], [1.512, 8.231, 20.941], [0.288, 3.074, 22.983], [3.006, 10.073, 22.786], [5.906, 4.418, 17.366], [9.672, 4.822, 23.27], [3.64, 3.528, 18.835], [9.389, 4.666, 21.157], [2.724, 9.938, 20.671], [4.341, 7.666, 17.067], [8.307, 1.327, 24.745], [1.758, 10.072, 24.37], [5.518, 5.656, 15.783], [1.158, 10.463, 19.58], [7.763, 0.157, 15.57], [9.672, 1.324, 23.269], [5.864, 1.324, 24.799], [7.008, 6.574, 24.372], [10.429, 4.57, 19.402], [3.057, 8.324, 24.744], [2.727, 3.197, 20.638], [3.056, 1.325, 24.738], [4.112, 8.197, 21.02], [8.304, 4.825, 24.742], [4.422, 4.825, 23.27], [6.959, 1.118, 21.101], [8.307, 8.324, 24.745], [8.256, 10.075, 22.788], [0.737, 1.042, 17.7], [5.536, 3.074, 22.985], [3.007, 6.574, 22.787], [5.865, 8.326, 24.796], [1.201, 2.802, 19.242], [0.283, 10.073, 22.983], [4.511, 7.876, 11.941], [4.424, 1.324, 23.268], [7.01, 10.074, 24.374], [5.536, 6.576, 22.982], [6.154, 2.789, 19.505], [8.389, 0.127, 20.617], [9.71, 1.585, 16.608], [5.933, 4.286, 14.459], [1.949, 7.673, 18.472], [3.427, 5.171, 16.579], [2.477, 3.952, 17.504], [9.653, 7.654, 15.578], [4.44, 6.705, 14.407], [7.222, 6.571, 16.046], [9.283, 5.128, 15.157], [7.388, 2.4, 17.174], [10.262, 10.34, 14.588], [6.774, 4.835, 20.802], [9.189, 3.746, 14.066], [8.926, 0.935, 14.81], [3.851, 6.266, 19.143], [10.232, 9.454, 17.617], [4.05, 6.583, 12.728], [1.96, 2.642, 16.69], [2.806, 6.904, 17.146], [8.812, 3.468, 18.957], [0.029, 2.89, 14.122], [3.942, 9.951, 19.106], [8.757, 4.175, 12.388], [7.935, 6.843, 20.455]]}, "structure_after_r2SCAN": {"cell_angstrom": [10.5, 10.5, 30.0], "elements": "Si O Si O Si O Si Si O O O Si O Si O O O Si O O O O Si O Si O O O O Si O O O O O O Si Si Si Si Si O O O O O Si O O O O O O O O O Si O O O Si Si O O O Si O Si O O Si Si O O Hf Hf O O Hf O Hf O O O O Hf Hf O Hf O Hf O O Hf O O O O O Hf O Hf O O O O Hf O O O O Hf O O Hf O O Hf Hf O O Hf O Hf Hf O Hf O O O Hf O O O Hf O O O O O O Hf Hf O O V O O O O V O O O O La O O V V O O V O V O O O O La", "tags": "01010000111111011111110110011001001011101000011110000010000101001101001012122112212112211222111221112121111122121111221112221212122122122212122211111111111111111111111111", "positions_angstrom": [[3.743, 9.258, 7.298], [3.132, 4.499, 10.036], [0.996, 9.025, 6.457], [4.094, 2.202, 11.026], [5.669, 6.847, 7.464], [3.729, 0.395, 7.512], [1.188, 6.043, 6.137], [9.689, 3.949, 5.906], [8.912, 9.182, 12.547], [1.486, 8.896, 12.627], [4.922, 5.225, 12.303], [8.683, 1.36, 9.36], [1.281, 7.624, 10.291], [1.645, 3.809, 10.369], [6.398, 7.084, 8.889], [7.91, 6.992, 13.567], [4.068, 2.955, 13.437], [8.408, 6.795, 15.106], [0.309, 4.594, 9.958], [8.732, 0.166, 10.44], [6.006, 6.738, 19.075], [1.799, 3.246, 11.904], [3.985, 4.706, 6.258], [8.41, 1.163, 13.047], [3.1, 2.305, 12.316], [5.349, 4.508, 5.333], [6.988, 3.467, 7.166], [8.571, 2.705, 10.293], [2.656, 0.798, 12.682], [10.188, 5.199, 8.571], [9.614, 4.097, 7.533], [0.192, 0.622, 12.014], [8.946, 6.193, 8.856], [3.477, 3.138, 6.497], [2.239, 6.378, 12.481], [4.702, 2.614, 8.579], [5.376, 3.888, 13.112], [8.715, 7.615, 12.316], [3.627, 2.954, 9.687], [4.295, 1.884, 7.194], [7.784, 3.726, 11.295], [2.595, 9.152, 6.149], [4.532, 5.652, 7.509], [8.241, 4.316, 5.2], [0.747, 9.041, 8.067], [2.04, 2.517, 9.393], [1.18, 7.452, 11.909], [7.906, 7.392, 10.959], [10.198, 6.941, 12.278], [8.18, 1.117, 6.162], [0.695, 7.567, 5.79], [9.844, 1.242, 8.172], [0.072, 10.287, 5.968], [0.232, 5.026, 5.32], [1.894, 10.128, 10.332], [2.716, 5.594, 5.733], [6.854, 4.629, 6.015], [5.634, 1.477, 6.382], [7.288, 1.22, 8.573], [6.519, 3.188, 12.188], [9.772, 1.103, 6.52], [9.15, 0.169, 12.007], [5.046, 8.304, 6.961], [3.22, 8.6, 8.691], [7.231, 4.935, 10.365], [7.596, 6.388, 9.747], [6.85, 6.189, 6.525], [1.758, 8.852, 9.341], [0.929, 5.877, 7.748], [10.278, 2.436, 5.722], [1.592, 10.36, 11.91], [7.044, 1.832, 7.077], [8.922, 8.986, 20.879], [2.607, 3.165, 22.906], [4.699, 8.243, 19.195], [1.358, 6.656, 24.493], [5.462, 4.911, 24.917], [8.138, 0.544, 19.142], [0.364, 9.216, 15.948], [0.212, 4.907, 24.919], [1.359, 3.159, 24.493], [1.582, 10.61, 16.768], [7.857, 3.158, 22.907], [6.148, 9.431, 19.948], [8.153, 2.915, 14.921], [9.27, 8.407, 23.389], [6.609, 3.159, 24.493], [9.667, 6.689, 19.352], [5.241, 0.847, 19.58], [0.214, 8.407, 24.913], [4.021, 8.411, 23.388], [5.136, 10.16, 23.103], [3.723, 4.828, 21.26], [5.101, 4.854, 19.369], [1.014, 5.216, 17.968], [0.214, 1.409, 24.916], [7.856, 6.662, 22.906], [3.422, 1.439, 21.086], [5.649, 0.938, 17.761], [2.344, 6.651, 20.828], [2.655, 4.912, 24.865], [-0.099, 8.621, 19.406], [-0.116, 6.655, 23.103], [1.733, 7.59, 15.978], [9.095, 1.435, 21.292], [1.191, 5.007, 20.852], [7.498, 3.203, 20.799], [1.186, 8.32, 21.062], [-0.114, 3.159, 23.103], [2.605, 10.158, 22.905], [5.682, 4.542, 17.478], [9.271, 4.907, 23.39], [3.334, 3.629, 18.953], [9.048, 4.748, 21.259], [2.409, 10.029, 20.788], [4.068, 7.803, 17.216], [7.906, 1.412, 24.864], [1.357, 10.157, 24.49], [5.37, 5.744, 15.858], [0.84, 10.558, 19.74], [7.564, 0.381, 15.526], [9.271, 1.41, 23.389], [5.463, 1.409, 24.918], [6.607, 6.66, 24.492], [10.127, 4.654, 19.519], [2.656, 8.409, 24.863], [2.399, 3.293, 20.757], [2.655, 1.411, 24.858], [3.782, 8.274, 21.142], [7.903, 4.91, 24.861], [4.021, 4.91, 23.39], [6.609, 1.212, 21.179], [7.906, 8.41, 24.865], [7.855, 10.161, 22.908], [0.468, 1.178, 17.882], [5.135, 3.16, 23.104], [2.606, 6.66, 22.906], [5.464, 8.412, 24.916], [0.866, 2.873, 19.421], [-0.118, 10.158, 23.103], [4.48, 7.924, 12.032], [4.023, 1.409, 23.387], [6.609, 10.16, 24.494], [5.135, 6.661, 23.102], [5.852, 2.88, 19.57], [8.014, 0.166, 20.714], [9.475, 1.723, 16.765], [5.867, 4.341, 14.604], [1.67, 7.785, 18.622], [3.198, 5.294, 16.655], [2.252, 4.098, 17.583], [9.409, 7.933, 15.575], [4.304, 6.774, 14.504], [7.079, 6.659, 16.014], [9.277, 5.395, 15.154], [7.152, 2.48, 17.181], [10.178, 10.572, 14.718], [6.441, 4.899, 20.906], [9.294, 3.973, 14.115], [8.799, 1.124, 14.833], [3.548, 6.354, 19.243], [9.978, 9.563, 17.733], [3.986, 6.639, 12.803], [1.697, 2.767, 16.841], [2.554, 7.011, 17.289], [8.511, 3.548, 19.055], [0.176, 3.206, 14.242], [3.639, 10.056, 19.23], [8.859, 4.244, 12.413], [7.659, 6.876, 20.562]]}, "run_times": ["melt and quench of 2 cells with the learned potential PET-MAD, 64 runs (170 atoms): 3,049 to 9,246 s each on 4 vCPUs (AMD EPYC).", "r²SCAN relaxation, 128 runs (170 atoms): 120 to 1,245 s each on 16 vCPUs (AMD EPYC, Intel Xeon).", "HSE06 single point, 4 runs (170 atoms): 857 to 1,393 s each on 16 vCPUs (AMD EPYC, Intel Xeon)."]}